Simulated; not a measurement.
{"formula": "Hf7ZrO16", "space_group": "P1", "property": "point defect", "of": {"defect": "interstitial O"}, "method": {"name": "r²SCAN supercell at one k-point, searched from several starting structures in PBEsol, relaxed in VASP, given its energies by single points in our DFT code, corrected for its size, and set against HSE06's band edges", "program": "VASP 6.6.1 for the supercells' structures, with our DFT code for their energies, our DFT code for the band edges and the permittivity, and pydefect 0.10.1 for the correction", "known_error": "This sort of defect wasn't checked systematically, but donors' levels deeper than 0.1 eV were 0.4 eV from measured ones on average, and anion vacancies' 0.6 eV; formation energies were 0.5 eV off for Schottky and Frenkel pairs, nearly all in halides, and a like calculation of neutral oxygen vacancies was 0.8 eV off. All those tests but the oxygen vacancies' had VASP's energies for the supercells, and not our DFT code's. The cells weren't relaxed again in our DFT code, which would usually change the energies only slightly. A capture's relaxation and emission peak are more sensitive to that."}, "notes": ["Charges from +2 to −2 were calculated, in a supercell of 96 atoms whose images lie 10.1 Å apart. There, at one mean-value k-point, away from Γ, VASP relaxed 16 defect structures with PBEsol, and then, with r²SCAN, the best at each charge that the defect held. A relaxation stops, often at its first step in the second functional, once it is predicted to gain under 4 meV more in the first or 8 meV in the second, and that gain is counted. One that runs out of steps may have up to 50 meV left. The size correction (after Kumagai and Oba) uses a static permittivity of 20 to 24 by axis.", "Each charge's spin was chosen in PBEsol, at a k-point that splits degenerate levels, so a higher one may be the true one. Only its likeliest places were calculated, so a lower one may have been missed. Only the nearest neighbours are listed, so longer bonds may be left out. HSE06 often makes so wide a gap too narrow, by a few tenths of an eV or, in the widest, by over 2 eV, so levels may lie further from one edge or both than is given, and one just inside the true gap may be missed. The edges' error also passes into the formation energies of charged states, and of those with a shallow or localised carrier.", "The remaining notes are on the crystal's structure and ground state.", "The gap in r²SCAN is typically 20 to 30% too narrow, by our tests."], "caution": "Some of these results are doubtful; see the notes after them.", "structure": {"cell": {"a": 7.137, "b": 7.146, "c": 7.276, "alpha": 119.25, "beta": 119.16, "gamma": 90.33}, "sites": [["Hf", "1a", 0, 0, 0], ["Hf", "1a", 0.0167, 0.0165, 0.4999], ["Hf", "1a", 0.0326, 0.5323, 0.5653], ["Hf", "1a", 0.0493, 0.5493, 0.065], ["Hf", "1a", 0.4997, 0.4991, 0.0001], ["Hf", "1a", 0.5324, 0.0313, 0.5646], ["Hf", "1a", 0.5497, 0.0486, 0.0646], ["Zr", "1a", 0.5174, 0.5161, 0.5013], ["O", "1a", 0.0004, 0.8604, 0.6645], ["O", "1a", 0.1216, 0.3709, 0.7642], ["O", "1a", 0.1782, 0.928, 0.3012], ["O", "1a", 0.1861, 0.5481, 0.398], ["O", "1a", 0.3207, 0.1787, 0.1639], ["O", "1a", 0.3693, 0.7268, 0.8975], ["O", "1a", 0.389, 0.1384, 0.8005], ["O", "1a", 0.4096, 0.6602, 0.2634], ["O", "1a", 0.5011, 0.359, 0.6654], ["O", "1a", 0.6224, 0.8726, 0.7653], ["O", "1a", 0.6784, 0.4272, 0.2992], ["O", "1a", 0.6877, 0.0481, 0.3991], ["O", "1a", 0.8202, 0.6811, 0.1643], ["O", "1a", 0.8688, 0.2279, 0.8988], ["O", "1a", 0.8918, 0.6402, 0.802], ["O", "1a", 0.9104, 0.1598, 0.2646]], "relaxed_in": "r²SCAN", "starting_structure": "an ordered model of a disordered alloy, made by putting other elements into a structure from the Materials Project or the Crystallography Open Database and relaxing it with the learned potential PET-OMat"}, "values": {"host_band_gap_eV": 5.91, "stable_charges": [1, 0, -2], "further_charges_may_be_stable": true, "transition_levels": [{"charges": "+1/0", "above_valence_band_eV": 0.87, "below_conduction_band_eV": 5.03}, {"charges": "0/-2", "above_valence_band_eV": 2.2, "below_conduction_band_eV": 3.71}], "formation_energy_with_fermi_level_at_valence_band_top_eV": {"+1": 1.87, "0": 2.74, "-1": 5.33, "-2": 7.14}, "formation_energy_with_fermi_level_in_mid_gap_eV": 1.23, "growth_for_these_energies": {"favours_the_defect": "most", "chemical_potentials_from_elements_at_0_K_eV": {"O": -1.1}, "in_equilibrium_with": ["the phases into which the crystal would decompose, in its place", "O₂ gas at 1000 K and 1 bar"]}, "opposite_growth": {"chemical_potentials_from_elements_at_0_K_eV": {"O": -5.42}, "in_equilibrium_with": ["the phases into which the crystal would decompose, in its place", "solid HfO₂ from the Materials Project", "solid ZrO (structure by analogy)"], "adds_to_formation_energy_eV": 4.32}, "unpaired_electrons": {"+1": 1, "0": 0, "-2": 0}, "capture_of_a_carrier": {"charge_before": 0, "captures": "electron", "zero_phonon_line_eV": 3.32, "relaxation_energy_eV": null, "mean_phonon_energy_meV": null, "huang_rhys_factor": null, "classical_barrier_to_nonradiative_capture_eV": null, "emission_peak_if_radiative_eV": null, "emission_width_at_300_K_eV": null}}, "ground_state": {"method": "r²SCAN", "program": "our DFT code", "energy_above_hull_meV_per_atom": 20, "magnetic_order": "none"}, "notes_on_the_results": {"notes": ["Aligned by the mean electrostatic potential, HSE06's valence-band top lies 0.72 eV below r²SCAN's, and its conduction-band bottom 0.45 eV above r²SCAN's, whose gap is 4.74 eV with the supercell's settings. These values leave out spin–orbit coupling, which narrows the ground state's gap by 0.04 eV. Unless it is said below, a deep level stays put while those edges move, so its depth changes by that edge's shift.", "The formation energies and levels are from single points in our DFT code with r²SCAN, at the same k-point, on the structures that VASP relaxed: the perfect cell's and the defect's at charges of +2, +1, 0, −1 and −2. The elements' energies are our DFT code's too, as the chemical potentials are. The structures, the spins, the orbitals that decide which states count and the relaxation that follows a capture are VASP's. So are r²SCAN's own gap and band edges above, and the energy by which the perfect crystal traps a carrier, which therefore compares only roughly with the energies here.", "The level (0/−2) takes more than one electron at once (negative U), and there the charge −1 lies 0.39 eV higher. It isn't clear whether one of its orbitals shifts with a band edge from r²SCAN to HSE06, which leaves its level (+2/+1) unsettled.", "At a charge of −2, it has 2 Hf at 2.07 Å, 1 Zr at 2.08 Å and 4 O at 2.28 to 2.43 Å, and one O atom has moved 1.0 Å away from it. At a charge of 0, it has 1 O at 1.48 Å, and one O atom has moved 0.8 Å away from it. At a charge of +1, with one unpaired electron and 60% of the atoms' spin on two O, it has 1 O at 1.40 Å, and one O atom has moved 0.8 Å away from it. At a charge of +2, it has 1 O at 1.41 Å, and one O atom has moved 0.8 Å away from it.", "These energies put the crystal 20 meV per atom above its competing phases of other formulas, which is within the functional's error, so it is taken as level with them, which narrows the chemical potentials' range or fixes them. From its element at 0 K, whatever else that would form, it costs 1.10 eV less.", "At a charge of 0 the defect can capture an electron from the conduction-band bottom, which frees 3.32 eV. The energy that the atoms then give to phonons is uncertain, since before they move the captured carrier may lie partly in a band, so it isn't given, and nor is what follows from it. Any error in HSE06's gap passes into these energies. This capture is at the level (0/−1), 2.59 eV above the valence-band top and 3.32 eV below the conduction-band bottom. That isn't among the levels above, since the state at a charge of −1 misses being stable by 0.39 eV where it comes nearest. In that state, with one unpaired electron and 79% of the atoms' spin on two O, it has 3 O at 2.04 to 2.41 Å and 3 Hf at 2.05 to 2.29 Å, and one O atom has moved 1.0 Å away from it. The electron is taken from its band's edge, though by this method it first traps itself in this crystal, by 0.57 eV, which would lower the zero-phonon line by as much.", "At a charge of +2, but for the move of the valence-band top to HSE06's, holes are bound hardly more deeply than in the perfect crystal, if at all, and may lie on the host. So that charge isn't counted. Whether a charge more positive than +1 is stable isn't known, since that turns on an energy that this method can't give.", "These numbers aren't settled, and are only for information. With the Fermi level at the valence-band top, the formation energy came out at 1.70 eV at a charge of +2. Counted from the valence-band top, the runs put the level (+2/+1) at 0.17 eV.", "O₂ is taken as no richer than at 1000 K and 1 bar, and all else is at 0 K. With the Fermi level less than 2.34 eV below the conduction-band bottom its energy is below zero, so it would form until it had pushed the Fermi level back."]}, "run_times": {"this_property": ["Our DFT code, r²SCAN single point (24 atoms, 48 k-points): 9 s on 16 vCPUs (AMD EPYC).", "Our DFT code, r²SCAN single point, 6 runs (1 k-point): from 46 s (97 atoms) to 3.4 min (97 atoms, spin-polarised, charged cell) on 4 vCPUs (Intel Xeon), summing to 10 min.", "Our DFT code, HSE06 single point with band energies (24 atoms, 3×3×3 k-mesh, bands at 3 k-points): 2.9 min on 16 vCPUs (AMD EPYC).", "Our DFT code, r²SCAN single point with band energies (24 atoms, 4×4×4 k-mesh, bands at 4 k-points): 17 s on 16 vCPUs (AMD EPYC).", "Our DFT code, r²SCAN DFPT Γ-point phonons, permittivity and Born charges with their ground state (24 atoms, 48 k-points, 48-point k-mesh for the density and further k-points of its own for the field's response): 2.4 min on 16 vCPUs (AMD EPYC).", "pydefect, finite-size charge corrections, 17 runs: 2 to 3 s each on 4 vCPUs, summing to 36 s.", "Its runs, timed or not, include those on the perfect crystal, and any on an element, but not those behind its hull of competing phases."]}}